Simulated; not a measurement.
{"material": "amorphous B₀.₈Ti₀.₂O₁.₆ on GaN", "family": "amorphous insulators on GaN and silicon carbide", "design": {"channel": "GaN", "host": "B", "guest": "Ti", "share": 0.2, "nitrogen": 0}, "what": "one cell of amorphous B₀.₈Ti₀.₂O₁.₆", "formula": "Ti10B40O80", "method": "Quenched from the melt with the learned potential PET-MAD, which also gave the vibrations, and relaxed with its cell in r²SCAN (our DFT code). The gap with vibrations is from one snapshot, so its difference from the gap at rest is noisy. A gap is at Γ. It passes over one filled level for every 20 anions, and up to as many empty ones that are spread over fewer than ten atoms. The optical permittivity is from r²SCAN in VASP.", "check_against_measurements": {"summary": "Barriers for holes were compared with 18 photoemission values from three groups, mostly of simple oxides on GaN. A change of insulator within one group's values was 0.63 eV off, against 1.03 eV for predicting no change, but among the metal oxides alone it was hardly better than predicting no change. Barriers for electrons failed the same check (1.6 eV off, no better than no change), and oxynitrides, the interface's own dipole and the other properties are unchecked.", "properties": {"barrier for holes": {"bar": "missed, with an error in a change of 0.63 eV, where 0.5 was allowed and predicting no change gives 1.03", "least_change_taken_as_resolved": "0.65 eV"}}, "failed": {"barrier for electrons": "an error in a change of 1.63 eV, against a bar of 0.50 and 1.60 for predicting no change"}}, "known_limit": "Against 12 measured cases on GaN and SiC, ten of this method's conduction edges were within about 0.8 eV, as often high as low. MgO's was about 3 eV too low, and that of an oxide of Al and Ti 1.5 eV too high. So a change in the barrier for electrons between insulators was no better than predicting none.", "caveats": ["By our own rule, a cell is partly crystallised if its cations' strongest Bragg peak is over half a perfect crystal's. Glassy ones have 0.15 to 0.4 of it, and some lie between.", "The hybrid's gaps of these glasses can miss those of real films by about 2 eV either way. Silica's is 9.9 eV against a measured 8.9 (Afanas'ev and Stesmans, 2000), and MgO's barriers on GaN are 2.3 eV for holes and 0.1 for electrons, against a measured 1.2 and 2.8 (Supardan and colleagues, 2019)."], "quench_ps": 13.8, "partly_crystallised": false, "density_g_cm3": 2.008, "optical_permittivity_zz": 2.497, "gap_ev": {"r2scan": 4.061, "hse06": 5.413, "dielectric_dependent_pbe0": 7.803, "dielectric_dependent_pbe0_with_vibrations": 7.231}, "cations": {"B": {"anions_around": 2.975, "median_bond_angstrom": 1.367}, "Ti": {"anions_around": 4.9, "median_bond_angstrom": 1.838}}, "largest_force_left_ev_angstrom": 0.187, "structure_from_learned_potential": {"lattice_angstrom": [[12.167, 0.0, 0.0], [0.0, 12.167, 0.0], [0.0, 0.0, 12.167]], "sites_fractional": [["B", 0.5331, 0.0518, 0.6887], ["B", 0.8028, 0.181, 0.7046], ["B", 0.8735, 0.057, 0.8356], ["O", 0.6223, 0.3934, 0.9881], ["O", 0.8048, 0.6976, 0.913], ["B", 0.472, 0.1324, 0.3926], ["B", 0.0691, 0.7914, 0.631], ["B", 0.0532, 0.9835, 0.2905], ["O", 0.4267, 0.0144, 0.6788], ["O", 0.6603, 0.3635, 0.8027], ["O", 0.4618, 0.2795, 0.0717], ["B", 0.9655, 0.122, 0.1777], ["O", 0.4339, 0.2341, 0.8838], ["O", 0.3295, 0.4187, 0.9258], ["O", 0.1661, 0.9999, 0.9281], ["O", 0.3431, 0.8866, 0.1863], ["O", 0.485, 0.5719, 0.7598], ["B", 0.6238, 0.9023, 0.315], ["B", 0.0825, 0.3584, 0.9631], ["O", 0.4136, 0.3536, 0.4054], ["B", 0.4181, 0.8279, 0.1273], ["O", 0.6172, 0.993, 0.6473], ["O", 0.0299, 0.0918, 0.0904], ["O", 0.0473, 0.6365, 0.4002], ["O", 0.0229, 0.8763, 0.3038], ["B", 0.6073, 0.0964, 0.2531], ["O", 0.2272, 0.5495, 0.0256], ["O", 0.2678, 0.1089, 0.121], ["O", 0.6257, 0.9123, 0.928], ["Ti", 0.296, 0.0194, 0.2371], ["O", 0.7333, 0.6394, 0.2739], ["O", 0.6223, 0.6469, 0.8735], ["O", 0.7288, 0.0433, 0.031], ["B", 0.7278, 0.0013, 0.6236], ["O", 0.9638, 0.8017, 0.9419], ["O", 0.3906, 0.0837, 0.3324], ["B", 0.1974, 0.065, 0.8406], ["O", 0.4472, 0.7219, 0.1532], ["O", 0.2341, 0.2764, 0.5117], ["B", 0.5695, 0.4347, 0.5538], ["B", 0.5768, 0.7309, 0.5918], ["O", 0.5889, 0.7995, 0.2953], ["Ti", 0.7673, 0.5071, 0.1889], ["B", 0.5081, 0.4006, 0.3673], ["O", 0.5744, 0.1476, 0.3483], ["O", 0.7845, 0.3623, 0.2168], ["O", 0.4072, 0.5008, 0.0831], ["B", 0.6503, 0.1175, 0.0607], ["B", 0.2318, 0.684, 0.5685], ["B", 0.6768, 0.4225, 0.8968], ["O", 0.771, 0.9103, 0.5738], ["B", 0.5725, 0.6374, 0.773], ["O", 0.0409, 0.2628, 0.4821], ["B", 0.947, 0.5189, 0.0086], ["O", 0.1259, 0.3672, 0.8604], ["B", 0.393, 0.7961, 0.5331], ["O", 0.9216, 0.2979, 0.3389], ["O", 0.7891, 0.0923, 0.6368], ["B", 0.9147, 0.7007, 0.9339], ["O", 0.5819, 0.4465, 0.4424], ["O", 0.5472, 0.1478, 0.7455], ["O", 0.6203, 0.6949, 0.6874], ["O", 0.3741, 0.2391, 0.7061], ["Ti", 0.1576, 0.1371, 0.0275], ["O", 0.1999, 0.0209, 0.7385], ["B", 0.2011, 0.0652, 0.6342], ["O", 0.9957, 0.4193, 0.0017], ["B", 0.867, 0.2897, 0.2416], ["B", 0.6988, 0.3599, 0.6975], ["O", 0.7545, 0.5077, 0.8944], ["B", 0.5779, 0.8584, 0.0138], ["B", 0.7011, 0.8663, 0.4966], ["O", 0.8674, 0.5364, 0.088], ["O", 0.8495, 0.7349, 0.4008], ["O", 0.4532, 0.1665, 0.4994], ["O", 0.2816, 0.5848, 0.5666], ["O", 0.7718, 0.2818, 0.666], ["O", 0.2767, 0.4168, 0.7103], ["O", 0.8942, 0.2087, 0.1688], ["O", 0.0406, 0.8341, 0.7292], ["B", 0.8215, 0.6467, 0.3407], ["O", 0.9744, 0.0161, 0.8486], ["O", 0.4644, 0.7178, 0.5722], ["O", 0.5325, 0.4018, 0.259], ["O", 0.2833, 0.7742, 0.5228], ["O", 0.1275, 0.144, 0.6063], ["Ti", 0.5928, 0.6984, 0.184], ["B", 0.3246, 0.4881, 0.0117], ["O", 0.0375, 0.4425, 0.4036], ["O", 0.6413, 0.157, 0.166], ["Ti", 0.0561, 0.8872, 0.8659], ["B", 0.4543, 0.2046, 0.7758], ["B", 0.0006, 0.3356, 0.4067], ["O", 0.0934, 0.5931, 0.1777], ["O", 0.9733, 0.0616, 0.2721], ["O", 0.4644, 0.4222, 0.599], ["Ti", 0.526, 0.4122, 0.1089], ["Ti", 0.3621, 0.532, 0.6806], ["O", 0.4255, 0.9032, 0.5192], ["O", 0.8851, 0.5494, 0.3337], ["O", 0.219, 0.1705, 0.8713], ["O", 0.6399, 0.7863, 0.0758], ["O", 0.7829, 0.9898, 0.8502], ["O", 0.6611, 0.4307, 0.6176], ["O", 0.6308, 0.5476, 0.1327], ["O", 0.2846, 0.6324, 0.7874], ["O", 0.1848, 0.7815, 0.8889], ["B", 0.7288, 0.6172, 0.8945], ["B", 0.3752, 0.9812, 0.5846], ["O", 0.9773, 0.607, 0.9453], ["O", 0.8559, 0.1648, 0.8019], ["Ti", 0.9942, 0.7762, 0.4079], ["O", 0.6404, 0.7739, 0.512], ["O", 0.1283, 0.2842, 0.0354], ["B", 0.1349, 0.2291, 0.5312], ["O", 0.687, 0.9285, 0.4039], ["B", 0.232, 0.7053, 0.8375], ["B", 0.1607, 0.5737, 0.1056], ["B", 0.4938, 0.2232, 0.9818], ["B", 0.713, 0.9817, 0.9357], ["O", 0.027, 0.8369, 0.5377], ["O", 0.1356, 0.7003, 0.6242], ["O", 0.4698, 0.8782, 0.0386], ["O", 0.579, 0.1503, 0.98], ["O", 0.6002, 0.9844, 0.2408], ["B", 0.9941, 0.5412, 0.3758], ["O", 0.2723, 0.0195, 0.5603], ["Ti", 0.3784, 0.2918, 0.5388], ["O", 0.1613, 0.0108, 0.2989], ["Ti", 0.269, 0.3254, 0.8277]]}, "structure_after_r2scan": {"lattice_angstrom": [[12.081, 0.447, 0.441], [0.447, 12.415, -0.035], [0.441, -0.035, 12.111]], "sites_fractional": [["B", 0.5271, 0.0596, 0.6558], ["B", 0.7974, 0.1592, 0.6794], ["B", 0.8643, 0.0419, 0.8198], ["O", 0.6589, 0.4074, 0.9768], ["O", 0.8332, 0.7049, 0.8918], ["B", 0.4593, 0.1389, 0.3807], ["B", 0.0621, 0.7689, 0.6523], ["B", 0.0457, 0.9829, 0.3254], ["O", 0.4223, 0.0246, 0.6574], ["O", 0.7133, 0.3837, 0.7869], ["O", 0.4914, 0.29, 0.0528], ["B", 0.9598, 0.1133, 0.205], ["O", 0.4478, 0.251, 0.8706], ["O", 0.2903, 0.3808, 0.9961], ["O", 0.1591, 0.0121, 0.9343], ["O", 0.3335, 0.8911, 0.1847], ["O", 0.5272, 0.5695, 0.7445], ["B", 0.6082, 0.9102, 0.2856], ["B", 0.0689, 0.3533, 0.9706], ["O", 0.4036, 0.3722, 0.4023], ["B", 0.4087, 0.8262, 0.1214], ["O", 0.6139, 0.0032, 0.6015], ["O", 0.0303, 0.0757, 0.1175], ["O", 0.0267, 0.6476, 0.3921], ["O", 0.0193, 0.8812, 0.3527], ["B", 0.5968, 0.1014, 0.2277], ["O", 0.2381, 0.5153, 0.1325], ["O", 0.2592, 0.1136, 0.137], ["O", 0.6267, 0.8922, 0.913], ["Ti", 0.2866, 0.0206, 0.2483], ["O", 0.7071, 0.6461, 0.2865], ["O", 0.6629, 0.6548, 0.8355], ["O", 0.7237, 0.017, 0.0116], ["B", 0.7282, 0.9962, 0.5824], ["O", 0.9776, 0.8042, 0.95], ["O", 0.3809, 0.0819, 0.3365], ["B", 0.201, 0.0775, 0.8507], ["O", 0.4345, 0.7197, 0.1474], ["O", 0.2216, 0.3093, 0.5332], ["B", 0.575, 0.4177, 0.5433], ["B", 0.579, 0.735, 0.5685], ["O", 0.5619, 0.8162, 0.2722], ["Ti", 0.7661, 0.5156, 0.2018], ["B", 0.5063, 0.3969, 0.3572], ["O", 0.5577, 0.1568, 0.3227], ["O", 0.7975, 0.3745, 0.2266], ["O", 0.4236, 0.4978, 0.0606], ["B", 0.6546, 0.1059, 0.0362], ["B", 0.234, 0.6641, 0.5914], ["B", 0.7188, 0.4363, 0.8848], ["O", 0.7713, 0.9058, 0.5254], ["B", 0.6086, 0.6382, 0.7431], ["O", 0.0332, 0.2836, 0.4975], ["B", 0.9457, 0.5312, 0.0173], ["O", 0.1244, 0.3606, 0.8685], ["B", 0.3824, 0.786, 0.5424], ["O", 0.9449, 0.3073, 0.3357], ["O", 0.7954, 0.0709, 0.612], ["B", 0.9341, 0.7068, 0.9352], ["O", 0.5861, 0.4225, 0.4296], ["O", 0.5396, 0.1512, 0.7163], ["O", 0.6407, 0.6954, 0.6503], ["O", 0.3606, 0.2532, 0.709], ["Ti", 0.1493, 0.1312, 0.0442], ["O", 0.1957, 0.0422, 0.7461], ["B", 0.1949, 0.0866, 0.6423], ["O", 0.9886, 0.428, 0.0135], ["B", 0.8764, 0.2952, 0.2529], ["B", 0.714, 0.3541, 0.6798], ["O", 0.7932, 0.518, 0.8872], ["B", 0.5748, 0.8427, 0.0008], ["B", 0.6986, 0.8642, 0.4548], ["O", 0.8583, 0.5595, 0.0937], ["O", 0.8233, 0.7454, 0.3963], ["O", 0.4401, 0.1804, 0.487], ["O", 0.2965, 0.5689, 0.591], ["O", 0.7604, 0.2569, 0.6408], ["O", 0.3225, 0.4475, 0.787], ["O", 0.8871, 0.2017, 0.1926], ["O", 0.0722, 0.8358, 0.7399], ["B", 0.8002, 0.6568, 0.3411], ["O", 0.9641, 0.011, 0.8558], ["O", 0.4673, 0.7126, 0.5686], ["O", 0.5308, 0.3941, 0.2469], ["O", 0.2756, 0.7573, 0.5473], ["O", 0.1236, 0.1719, 0.6226], ["Ti", 0.5792, 0.6986, 0.1804], ["B", 0.3232, 0.46, 0.057], ["O", 0.0097, 0.4607, 0.4266], ["O", 0.6439, 0.153, 0.1397], ["Ti", 0.0642, 0.8946, 0.8747], ["B", 0.4509, 0.2148, 0.761], ["B", 0.9954, 0.3542, 0.4186], ["O", 0.0537, 0.5201, 0.2402], ["O", 0.9622, 0.0589, 0.3023], ["O", 0.4701, 0.4125, 0.5995], ["Ti", 0.549, 0.4163, 0.0954], ["Ti", 0.3922, 0.5378, 0.6994], ["O", 0.4023, 0.891, 0.5208], ["O", 0.8711, 0.5635, 0.3265], ["O", 0.2376, 0.1695, 0.891], ["O", 0.6345, 0.7669, 0.0598], ["O", 0.7792, 0.9728, 0.8243], ["O", 0.6659, 0.4199, 0.6023], ["O", 0.6282, 0.5474, 0.1433], ["O", 0.3261, 0.6709, 0.7844], ["O", 0.2087, 0.8032, 0.9078], ["B", 0.7643, 0.6251, 0.8718], ["B", 0.3621, 0.9818, 0.5785], ["O", 0.9942, 0.6133, 0.9616], ["O", 0.8447, 0.1443, 0.7775], ["Ti", 0.9641, 0.7761, 0.4361], ["O", 0.6225, 0.7917, 0.4846], ["O", 0.0928, 0.2699, 0.0403], ["B", 0.1262, 0.2564, 0.5492], ["O", 0.683, 0.9256, 0.362], ["B", 0.2663, 0.7358, 0.8466], ["B", 0.1464, 0.5165, 0.1885], ["B", 0.5123, 0.2297, 0.9612], ["B", 0.7108, 0.9586, 0.9151], ["O", 0.9844, 0.7949, 0.5806], ["O", 0.1284, 0.6742, 0.6388], ["O", 0.4643, 0.8692, 0.0291], ["O", 0.5921, 0.1457, 0.9521], ["O", 0.5821, 0.9937, 0.2165], ["B", 0.989, 0.5483, 0.3557], ["O", 0.2606, 0.0322, 0.5607], ["Ti", 0.3702, 0.3083, 0.5351], ["O", 0.1538, 0.0082, 0.3223], ["Ti", 0.2751, 0.3272, 0.8557]]}, "run_times": ["r²SCAN and HSE06 on the channel's crystal in our DFT code (4 atoms): 11 s on 16 vCPUs (Intel Xeon).", "melt, quench and vibrations of the glass with PET-MAD, 6 runs (130 atoms): 1,421 to 1,975 s each on 4 vCPUs (Intel Xeon).", "r²SCAN relaxation of the glass in our DFT code, 6 runs (130 atoms): 247 to 1,695 s each on 16 vCPUs (AMD EPYC, Intel Xeon).", "levels of the glass in our DFT code, once with HSE06 and twice with dielectric-dependent PBE0, 6 runs (130 atoms): 277 to 676 s each on 16 vCPUs (AMD EPYC).", "melt and quench of the insulator on the channel with PET-MAD, 10 runs (307 atoms): 823 to 2,162 s each on 16 vCPUs (AMD EPYC, Intel Xeon).", "r²SCAN relaxation of the stack in our DFT code, 10 runs (397 atoms): 432 to 955 s each on 16 vCPUs (AMD EPYC, Intel Xeon)."]}